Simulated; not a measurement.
{"formula": "Pb4Zr3TiO12", "space_group": "Pm", "property": "infrared spectrum", "method": {"name": "r²SCAN, from the harmonic vibrations at Γ and the Born charges", "program": "dft", "known_error": "In our tests of r²SCAN on 200 measured infrared and Raman lines of 41 crystals, half of the frequencies were within 1.6% and nine in ten within 7%, soft ones worst, but no intensity was compared with a measurement."}, "notes": ["By symmetry, the optical modes are 31A′ + 26A″, seen in both Raman and infrared spectra.", "Only a few kinds of bond are examined in naming a mode's motion, so it may also stretch others.", "The lines are at their harmonic, transverse frequencies. Stability away from Γ wasn't calculated. Intensities are areas, averaged over directions and for a mole of the formula as it's written. A relative one has the largest as 100. Brackets give the direction of the field that is absorbed. Only the main shares of the kinetic energy are given.", "r²SCAN can greatly overstate the polar distortion of a salt of Pb or Bi, and the frequencies and the static permittivity may then be well off.", "The values leave out spin–orbit coupling.", "The remaining notes are on the crystal's structure and ground state.", "In a wide-gap oxide of Ti, V, Nb, Ta, Mo or W, the gap in r²SCAN is typically 0 to 15% below the measured edge of absorption, by our tests.", "With spin–orbit coupling a gap in r²SCAN is usually too narrow, so it needn't be nearer the real one than the gap without."], "caution": "Some of these results are doubtful; see the notes after them.", "structure": {"cell": {"a": 4.212, "b": 11.591, "c": 5.823, "beta": 91.01}, "sites": [["Pb", "1a", 0, 0, 0], ["Pb", "1b", -0.0028, 0.5, -0.0048], ["Pb", "2c", 0.9923, 0.2619, 0.4875], ["Zr", "1a", 0.5539, 0, 0.4537], ["Zr", "2c", 0.552, 0.2543, 0.9497], ["Ti", "1b", 0.532, 0.5, 0.451], ["O", "1a", 0.0767, 0, 0.4091], ["O", "1b", 0.1089, 0.5, 0.4264], ["O", "2c", 0.0753, 0.2604, 0.916], ["O", "2c", 0.6038, 0.1205, 0.1707], ["O", "2c", 0.6057, 0.3793, 0.6688], ["O", "2c", 0.6053, 0.1352, 0.6739], ["O", "2c", 0.6121, 0.3836, 0.1927]], "relaxed_in": "r²SCAN", "starting_structure": "a calculated one from the Materials Project"}, "values": {"infrared_active_lines": 57, "strongest_line_cm-1": 498, "its_intensity_km_per_mol": 2849, "total_intensity_km_per_mol": 28683, "highest_polar_longitudinal_frequency_cm-1": 774, "lines": [{"frequency_cm-1": 28, "symmetry": "A″ (∥ b)", "relative_intensity": 0, "raman_active": true, "kinetic_energy": "Pb 89%"}, {"frequency_cm-1": 37, "symmetry": "A′ (⊥ b)", "relative_intensity": 4, "raman_active": true, "kinetic_energy": "Pb 93%"}, {"frequency_cm-1": 38, "symmetry": "A″ (∥ b)", "relative_intensity": 0, "raman_active": true, "kinetic_energy": "Pb 94%"}, {"frequency_cm-1": 53, "symmetry": "A′ (⊥ b)", "relative_intensity": 0, "raman_active": true, "kinetic_energy": "Pb 97%"}, {"frequency_cm-1": 63, "symmetry": "A″ (∥ b)", "relative_intensity": 4, "raman_active": true, "kinetic_energy": "Pb 77%"}, {"frequency_cm-1": 64, "symmetry": "A′ (⊥ b)", "relative_intensity": 11, "raman_active": true, "kinetic_energy": "Pb 80%"}, {"frequency_cm-1": 67, "symmetry": "A′ (⊥ b)", "relative_intensity": 3, "raman_active": true, "kinetic_energy": "Pb 94%"}, {"frequency_cm-1": 70, "symmetry": "A″ (∥ b)", "relative_intensity": 8, "raman_active": true, "kinetic_energy": "O 49%, Pb 48%"}, {"frequency_cm-1": 73, "symmetry": "A″ (∥ b)", "relative_intensity": 7, "raman_active": true, "kinetic_energy": "O 53%, Pb 40%"}, {"frequency_cm-1": 81, "symmetry": "A′ (⊥ b)", "relative_intensity": 42, "raman_active": true, "kinetic_energy": "Pb 54%, O 32%"}, {"frequency_cm-1": 83, "symmetry": "A′ (⊥ b)", "relative_intensity": 5, "raman_active": true, "kinetic_energy": "Pb 87%"}, {"frequency_cm-1": 85, "symmetry": "A″ (∥ b)", "relative_intensity": 38, "raman_active": true, "kinetic_energy": "Pb 54%, O 32%"}, {"frequency_cm-1": 122, "symmetry": "A″ (∥ b)", "relative_intensity": 0, "raman_active": true, "kinetic_energy": "O 54%, Zr 45%"}, {"frequency_cm-1": 126, "symmetry": "A′ (⊥ b)", "relative_intensity": 1, "raman_active": true, "kinetic_energy": "Zr 46%, O 42%"}, {"frequency_cm-1": 143, "symmetry": "A″ (∥ b)", "relative_intensity": 0, "raman_active": true, "kinetic_energy": "Zr 52%, O 34%"}, {"frequency_cm-1": 146, "symmetry": "A′ (⊥ b)", "relative_intensity": 8, "raman_active": true, "kinetic_energy": "Zr 46%, Pb 33%, O 17%"}, {"frequency_cm-1": 154, "symmetry": "A′ (⊥ b)", "relative_intensity": 0, "raman_active": true, "kinetic_energy": "O 47%, Zr 42%"}, {"frequency_cm-1": 167, "symmetry": "A′ (⊥ b)", "relative_intensity": 9, "raman_active": true, "kinetic_energy": "Zr 51%, O 32%"}, {"frequency_cm-1": 186, "symmetry": "A″ (∥ b)", "relative_intensity": 6, "raman_active": true, "kinetic_energy": "O 81%"}, {"frequency_cm-1": 196, "symmetry": "A′ (⊥ b)", "relative_intensity": 33, "raman_active": true, "kinetic_energy": "O 42%, Zr 40%"}, {"frequency_cm-1": 198, "symmetry": "A″ (∥ b)", "relative_intensity": 3, "raman_active": true, "kinetic_energy": "O 72%, Zr 27%"}, {"frequency_cm-1": 210, "symmetry": "A″ (∥ b)", "relative_intensity": 48, "raman_active": true, "kinetic_energy": "O 56%, Zr 36%"}, {"frequency_cm-1": 215, "symmetry": "A″ (∥ b)", "relative_intensity": 81, "raman_active": true, "kinetic_energy": "O 64%, Zr 17%, Ti 16%"}, {"frequency_cm-1": 217, "symmetry": "A′ (⊥ b)", "relative_intensity": 80, "raman_active": true, "kinetic_energy": "O 47%, Zr 44%"}, {"frequency_cm-1": 227, "symmetry": "A″ (∥ b)", "relative_intensity": 19, "raman_active": true, "kinetic_energy": "O 68%, Zr 29%"}, {"frequency_cm-1": 234, "symmetry": "A′ (⊥ b)", "relative_intensity": 11, "raman_active": true, "kinetic_energy": "O 76%"}, {"frequency_cm-1": 243, "symmetry": "A′ (⊥ b)", "relative_intensity": 14, "raman_active": true, "kinetic_energy": "O 81%"}, {"frequency_cm-1": 250, "symmetry": "A″ (∥ b)", "relative_intensity": 0, "raman_active": true, "kinetic_energy": "O 92%"}, {"frequency_cm-1": 257, "symmetry": "A′ (⊥ b)", "relative_intensity": 92, "raman_active": true, "kinetic_energy": "O 64%, Zr 29%"}, {"frequency_cm-1": 260, "symmetry": "A′ (⊥ b)", "relative_intensity": 40, "raman_active": true, "kinetic_energy": "O 87%"}, {"frequency_cm-1": 261, "symmetry": "A″ (∥ b)", "relative_intensity": 3, "raman_active": true, "kinetic_energy": "O 77%, Zr 19%"}, {"frequency_cm-1": 273, "symmetry": "A′ (⊥ b)", "relative_intensity": 4, "raman_active": true, "kinetic_energy": "O 95%", "motion": "turns TiO₅ groups"}, {"frequency_cm-1": 273, "symmetry": "A″ (∥ b)", "relative_intensity": 4, "raman_active": true, "kinetic_energy": "O 67%, Zr 27%"}, {"frequency_cm-1": 279, "symmetry": "A′ (⊥ b)", "relative_intensity": 5, "raman_active": true, "kinetic_energy": "O 82%"}, {"frequency_cm-1": 286, "symmetry": "A″ (∥ b)", "relative_intensity": 0, "raman_active": true, "kinetic_energy": "O 84%"}, {"frequency_cm-1": 290, "symmetry": "A′ (⊥ b)", "relative_intensity": 6, "raman_active": true, "kinetic_energy": "O 88%"}, {"frequency_cm-1": 293, "symmetry": "A″ (∥ b)", "relative_intensity": 9, "raman_active": true, "kinetic_energy": "O 90%"}, {"frequency_cm-1": 306, "symmetry": "A″ (∥ b)", "relative_intensity": 3, "raman_active": true, "kinetic_energy": "O 81%, Zr 18%"}, {"frequency_cm-1": 309, "symmetry": "A′ (⊥ b)", "relative_intensity": 6, "raman_active": true, "kinetic_energy": "O 64%, Zr 29%"}, {"frequency_cm-1": 340, "symmetry": "A′ (⊥ b)", "relative_intensity": 46, "raman_active": true, "kinetic_energy": "O 56%, Ti 35%", "motion": "bends TiO₅ groups"}, {"frequency_cm-1": 342, "symmetry": "A″ (∥ b)", "relative_intensity": 4, "raman_active": true, "kinetic_energy": "O 55%, Ti 26%, Zr 15%"}, {"frequency_cm-1": 374, "symmetry": "A′ (⊥ b)", "relative_intensity": 16, "raman_active": true, "kinetic_energy": "Ti 49%, O 41%", "motion": "bends TiO₅ groups"}, {"frequency_cm-1": 401, "symmetry": "A′ (⊥ b)", "relative_intensity": 2, "raman_active": true, "kinetic_energy": "O 92%"}, {"frequency_cm-1": 410, "symmetry": "A″ (∥ b)", "relative_intensity": 3, "raman_active": true, "kinetic_energy": "O 87%"}, {"frequency_cm-1": 438, "symmetry": "A′ (⊥ b)", "relative_intensity": 0, "raman_active": true, "kinetic_energy": "O 99%", "motion": "bends TiO₅ groups"}, {"frequency_cm-1": 497, "symmetry": "A″ (∥ b)", "relative_intensity": 79, "raman_active": true, "kinetic_energy": "O 97%", "motion": "stretches Zr–O"}, {"frequency_cm-1": 498, "symmetry": "A′ (⊥ b)", "relative_intensity": 100, "raman_active": true, "kinetic_energy": "O 96%", "motion": "stretches Zr–O"}, {"frequency_cm-1": 501, "symmetry": "A′ (⊥ b)", "relative_intensity": 14, "raman_active": true, "kinetic_energy": "O 96%", "motion": "stretches Zr–O"}, {"frequency_cm-1": 502, "symmetry": "A″ (∥ b)", "relative_intensity": 17, "raman_active": true, "kinetic_energy": "O 92%", "motion": "stretches Zr–O"}, {"frequency_cm-1": 526, "symmetry": "A′ (⊥ b)", "relative_intensity": 20, "raman_active": true, "kinetic_energy": "O 94%", "motion": "stretches Zr–O"}, {"frequency_cm-1": 531, "symmetry": "A″ (∥ b)", "relative_intensity": 19, "raman_active": true, "kinetic_energy": "O 91%", "motion": "stretches Ti–O antisymmetrically"}, {"frequency_cm-1": 566, "symmetry": "A″ (∥ b)", "relative_intensity": 0, "raman_active": true, "kinetic_energy": "O 95%", "motion": "stretches Zr–O"}, {"frequency_cm-1": 567, "symmetry": "A′ (⊥ b)", "relative_intensity": 33, "raman_active": true, "kinetic_energy": "O 97%", "motion": "stretches Zr–O"}, {"frequency_cm-1": 623, "symmetry": "A′ (⊥ b)", "relative_intensity": 41, "raman_active": true, "kinetic_energy": "O 85%", "motion": "stretches Ti–O antisymmetrically"}, {"frequency_cm-1": 723, "symmetry": "A′ (⊥ b)", "relative_intensity": 1, "raman_active": true, "kinetic_energy": "O 95%", "motion": "stretches Ti–O symmetrically"}, {"frequency_cm-1": 730, "symmetry": "A″ (∥ b)", "relative_intensity": 2, "raman_active": true, "kinetic_energy": "O 91%", "motion": "stretches Zr–O"}, {"frequency_cm-1": 774, "symmetry": "A′ (⊥ b)", "relative_intensity": 0, "raman_active": true, "kinetic_energy": "O 98%", "motion": "stretches Zr–O"}]}, "ground_state": {"method": "r²SCAN", "program": "dft", "energy_above_hull_meV_per_atom": 31, "magnetic_order": "none"}, "notes_on_the_results": {"notes": ["The second strongest line, at 257 cm⁻¹, is 92% as strong as the strongest, so a small error could make them change places.", "The Born charges, as means over directions and each element's atoms, are 3.40 for Pb, 5.84 for Zr, 5.30 for Ti and −3.03 for O. A line's dipole needn't follow from the mean Born charges, since their principal values run from −4.78 to −1.92 for O."]}, "run_times": {"this_property": ["r²SCAN DFPT Γ-point phonons, permittivity and Born charges with their ground state (20 atoms, 40 k-points, further k-points of its own for the field's response): 7 s on one H100 GPU.", "r²SCAN DFPT Γ-point phonons with their ground state (20 atoms, 150 k-points): 8 s on one H100 GPU.", "Together these used 15 s of an H100."]}}